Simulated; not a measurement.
{"formula": "InAs", "crystal": "InAs", "space_group": "F-43m", "property": "how much a point defect lowers the lattice thermal conductivity", "of": {"defect": "Cd on In's site", "site": "4a (0, 0, 0)", "charge": -1, "unpaired_electrons": 0, "guest's_distance_from_that_site_in_r²SCAN_Å": 0.0, "masses_amu": {"Cd": 112.4, "In": 114.8}, "1e20_per_cm3_as_percent_of_the_atoms": 0.29}, "series": ["Defects on In's site in InAs, at a charge of −1, as scatterers of heat", "Cd on In's site in InAs, at each charge, as a scatterer of heat", "Cd on In's site in different crystals, at a charge of −1, as a scatterer of heat"], "method": {"programs": "VASP 6.6.1 for the forces, phono3py 4.13 for three-phonon scattering and the Boltzmann equation, FourPhonon 1.3 for four-phonon scattering, and our own scripts for the sum over the three lowest branches, isotope scattering (by Tamura's formula), relaxations, force constants and T-matrix", "steps": ["The defect's spin and starting structure were taken from a separate search of ours in VASP, among several structures. By that search's energies in r²SCAN+rVV10, set against HSE06's band edges, this is its stable charge for Fermi levels from 0.02 to 0.43 eV above the valence-band top, in a gap of 0.43 eV.", "It was relaxed in r²SCAN in supercells of 64 and 216 sites, and from r²SCAN's structure in HSE06 and in PBEsol in 64, each at that method's own lattice constants, in a uniform background charge. Since one k-point can distort a defect in the small supercell, r²SCAN relaxed it there with 4 symmetric ones, and the force that one alone then leaves was taken out of the other two methods' relaxations. Its distances and stretching constants are given for the large supercell in r²SCAN, and for the small one in the other two.", "In each of those, force constants were calculated for the guest and its first neighbours, and for any far-moved or spin-bearing atoms and their neighbours, by moves of ±0.02 Å, with symmetry used for equivalent atoms. In r²SCAN's small supercell that was done for the nearest 17 atoms, out to about the second neighbours, and every method takes the outer ones' part from there. HSE06 and PBEsol take the change from the small supercell to the large one from r²SCAN. Further out, to about 12 Å, the change in the force constants comes from the defect's strain and the pure crystal's third-order constants.", "Each phonon's rate of scattering is the T-matrix's, which holds to all orders for one defect in an endless crystal (after Mingo and others, 2010). It's averaged over the defect's orientations, multiplied by the concentration, and added to the phonon's other rates. A rate that is given for a frequency is a weighted mean over the phonons within about 12% of it, each scaled to it as the fourth power (or within about 20% and as the square, for the pure crystal's). So near a sharp resonance it can be far from the rate at that very frequency. Mass and bonds interfere, so their separate parts don't add up to the whole. A resonance here is a frequency at which one scattering channel's phase shift rises through an odd multiple of π/2, where that channel scatters as strongly as it can. It may be sharp or very broad, and is counted only if the shift goes on by at least 0.1π before it falls back. The shifts are found with the crystal's spectrum smoothed over about 0.2% of its highest frequency, so a resonance that needs a sharper feature of that spectrum, such as a flat band's edge, isn't counted. In 200 tests on coarser grids of frequencies and wavevectors, 96% gave the same result within 3%. In the others the lowest resonance moved by up to 60%, or was found on only one grid.", "The pure crystal was relaxed in each method, at 0 K and with no thermal expansion. HSE06's was relaxed in r²SCAN with the hybrid's change in the forces and stress added, as found in a supercell of 64 atoms.", "Its harmonic force constants come from moving each atom by ±0.02 Å, in r²SCAN in a supercell of 216 atoms. HSE06's and PBEsol's are those, plus the method's own difference from r²SCAN in 64 atoms. Each supercell has one k-point, away from Γ, and a cutoff of 420 eV. The host's In has its d shell in the PAW core. The dipoles' long-range part has VASP's Born charges in PBEsol, and the electronic permittivity in HSE06 from our DFT code. It's multiplied by 1.01 in HSE06 and 0.86 in PBEsol, as fitted to their distant force constants.", "Its third- and fourth-order constants were fitted to the forces in small, randomly shaken supercells, in r²SCAN and in PBEsol. HSE06 has no fit of its own. It takes r²SCAN's, with the third order multiplied by 1.03, the ratio of the two methods' cubic forces in one shaken supercell.", "The conductivity is the lattice's alone, with three-phonon, four-phonon and natural isotope scattering, and is a mean over directions unless one is named. Relaxation times were summed over a mesh of 29,791 wavevectors, except in the three lowest branches, which our own script summed over 6,000 distinct ones that crowd towards Γ. There the three- and four-phonon rates are interpolated, with the three-phonon ones near Γ calculated on meshes two and four times as fine. For longer waves than were calculated, both are taken to fall as the square of the frequency. What the full solution of the Boltzmann equation adds to the relaxation times' result was taken from a mesh of 9,261 wavevectors, and the tunnelling between branches was added."], "known_error": "This method missed our pass mark against measurements at 300 K. For 11 impurities that give few free carriers, r²SCAN's added thermal resistivity is typically off by a factor of 1.6, either way, where the mark was 1.5. The worst three are off by 2.5 to 3, and the conductivity itself typically by 22%. Of 21 pairs of their samples that differ clearly, 15 are in the right order. A twelfth impurity gave no result. It's much worse for dopants that give free carriers. For five in Si, 3C-SiC and GaN, the measured added resistivity is typically four times r²SCAN's, and can be far more, probably because the carriers' own scattering is left out. So these values aren't those of a crystal with that many free carriers. The change in the force constants is cut off beyond the nearest atoms, in every method alike. Against r²SCAN's own forces for a frozen sound wave, on ten dopants, that put the bonds' part of the scattering off by about 10% in the middle of the acoustic band, and by a typical factor of 1.5 (2.7 at worst) at the lowest frequencies tested, either way. Against published calculations of 12 defects, r²SCAN's added resistivity is within 40% for nine. For three shallow dopants it's about two to four times smaller than theirs, which we haven't explained."}, "results": {"r²SCAN": {"mean_conductivity_at_300_K_without_free_carriers_W_per_m_K": {"pure": 25.3, "1e17 per cm³": 25.3, "1e18 per cm³": 25.2, "1e19 per cm³": 24.6, "1e20 per cm³": 21.0, "1e21 per cm³": 13.6}, "defects_per_cm3_that_lower_it_by": {"a tenth": 4.6e+19, "half": "over 1e21"}, "with_1e20_defects_per_cm3": {"fall_at_300_K_percent": 17, "added_thermal_resistivity_at_300_K_m_K_per_kW": 8.1, "conductivity_at_300_K_with_part_of_the_scattering_W_per_m_K": {"the change of mass alone": 25.3, "the change of the bonds alone": 20.8}, "other_conductivities_W_per_m_K": {"at 200 K": {"pure": 42.9, "with_defects": 32.4}, "at 400 K": {"pure": 17.5, "with_defects": 15.3}, "at 600 K": {"pure": 10.3, "with_defects": 9.55}, "with boundaries that limit free paths to 20 nm, at 300 K": {"pure": 3.37, "with_defects": 3.06}, "with boundaries that limit free paths to 100 nm, at 300 K": {"pure": 7.73, "with_defects": 6.54}, "with boundaries that limit free paths to 1000 nm, at 300 K": {"pure": 16.4, "with_defects": 13.2}}, "below_which_half_of_the_heat_is_carried_by_relaxation_times_at_300_K": {"frequency_THz": {"pure": 1.1}, "free_path_nm": {"pure": 420}}, "mean_scattering_rates_of_phonons_at_300_K_per_ns": {"0.5 THz": {"by_the_defects": 0.018, "by_their_mass_alone": 2.9e-05, "by_their_bonds_alone": 0.018, "in_the_pure_crystal": 2.8}, "1 THz": {"by_the_defects": 0.82, "by_their_mass_alone": 0.00087, "by_their_bonds_alone": 0.86, "in_the_pure_crystal": 5.0}, "1.5 THz": {"by_the_defects": 25, "by_their_mass_alone": 0.02, "by_their_bonds_alone": 26, "in_the_pure_crystal": 29}, "2 THz": {"by_the_defects": 19, "by_their_mass_alone": 0.022, "by_their_bonds_alone": 19, "in_the_pure_crystal": 100}}}, "lowest_resonance": "none up to 2.8 THz, below which over 90% of the pure crystal's heat is carried", "the_guest's_neighbours": [{"to": "4 As", "distance_Å": 2.64, "stretching_constant_eV_per_Å2": 4.2}], "In's_neighbours_in_the_pure_crystal": [{"to": "4 As", "distance_Å": 2.65, "stretching_constant_eV_per_Å2": 5.2}], "principal_stiffnesses_against_moving_that_atom_alone_eV_per_Å2": {"Cd": [5.8, 5.8, 5.8], "In in the pure crystal": [8.2, 8.2, 8.2]}}, "HSE06": {"mean_conductivity_at_300_K_without_free_carriers_W_per_m_K": {"pure": 28.4, "1e17 per cm³": 28.4, "1e18 per cm³": 28.3, "1e19 per cm³": 27.7, "1e20 per cm³": 23.8, "1e21 per cm³": 15.5}, "defects_per_cm3_that_lower_it_by": {"a tenth": 5e+19, "half": "over 1e21"}, "with_1e20_defects_per_cm3": {"fall_at_300_K_percent": 16, "added_thermal_resistivity_at_300_K_m_K_per_kW": 6.8, "conductivity_at_300_K_with_part_of_the_scattering_W_per_m_K": {"the change of mass alone": 28.4, "the change of the bonds alone": 23.6}, "other_conductivities_W_per_m_K": {"at 200 K": {"pure": 47.7, "with_defects": 36.7}, "at 400 K": {"pure": 19.9, "with_defects": 17.4}, "at 600 K": {"pure": 11.9, "with_defects": 11.0}, "with boundaries that limit free paths to 20 nm, at 300 K": {"pure": 3.5, "with_defects": 3.18}, "with boundaries that limit free paths to 100 nm, at 300 K": {"pure": 8.21, "with_defects": 6.99}, "with boundaries that limit free paths to 1000 nm, at 300 K": {"pure": 18.0, "with_defects": 14.7}}, "below_which_half_of_the_heat_is_carried_by_relaxation_times_at_300_K": {"frequency_THz": {"pure": 1.1}, "free_path_nm": {"pure": 470}}, "mean_scattering_rates_of_phonons_at_300_K_per_ns": {"0.5 THz": {"by_the_defects": 0.014, "by_their_mass_alone": 2.5e-05, "by_their_bonds_alone": 0.014, "in_the_pure_crystal": 2.5}, "1 THz": {"by_the_defects": 0.52, "by_their_mass_alone": 0.00069, "by_their_bonds_alone": 0.54, "in_the_pure_crystal": 4.1}, "1.5 THz": {"by_the_defects": 21, "by_their_mass_alone": 0.013, "by_their_bonds_alone": 23, "in_the_pure_crystal": 23}, "2 THz": {"by_the_defects": 16, "by_their_mass_alone": 0.028, "by_their_bonds_alone": 17, "in_the_pure_crystal": 88}}}, "lowest_resonance": "none up to 2.9 THz, below which over 90% of the pure crystal's heat is carried", "the_guest's_neighbours": [{"to": "4 As", "distance_Å": 2.64, "stretching_constant_eV_per_Å2": 4.2}], "In's_neighbours_in_the_pure_crystal": [{"to": "4 As", "distance_Å": 2.65, "stretching_constant_eV_per_Å2": 5.3}], "principal_stiffnesses_against_moving_that_atom_alone_eV_per_Å2": {"Cd": [5.9, 5.9, 5.9], "In in the pure crystal": [8.4, 8.4, 8.4]}}, "PBEsol": {"mean_conductivity_at_300_K_without_free_carriers_W_per_m_K": {"pure": 21.6, "1e17 per cm³": 21.6, "1e18 per cm³": 21.5, "1e19 per cm³": 21.1, "1e20 per cm³": 18.4, "1e21 per cm³": 12.2}, "defects_per_cm3_that_lower_it_by": {"a tenth": 5.7e+19, "half": "over 1e21"}, "with_1e20_defects_per_cm3": {"fall_at_300_K_percent": 15, "added_thermal_resistivity_at_300_K_m_K_per_kW": 8.1, "conductivity_at_300_K_with_part_of_the_scattering_W_per_m_K": {"the change of mass alone": 21.5, "the change of the bonds alone": 18.2}, "other_conductivities_W_per_m_K": {"at 200 K": {"pure": 37.1, "with_defects": 28.9}, "at 400 K": {"pure": 14.6, "with_defects": 13.0}, "at 600 K": {"pure": 8.51, "with_defects": 8.0}, "with boundaries that limit free paths to 20 nm, at 300 K": {"pure": 3.21, "with_defects": 2.95}, "with boundaries that limit free paths to 100 nm, at 300 K": {"pure": 7.06, "with_defects": 6.08}, "with boundaries that limit free paths to 1000 nm, at 300 K": {"pure": 14.2, "with_defects": 11.8}}, "below_which_half_of_the_heat_is_carried_by_relaxation_times_at_300_K": {"frequency_THz": {"pure": 1.0}, "free_path_nm": {"pure": 360}}, "mean_scattering_rates_of_phonons_at_300_K_per_ns": {"0.5 THz": {"by_the_defects": 0.02, "by_their_mass_alone": 3.5e-05, "by_their_bonds_alone": 0.02, "in_the_pure_crystal": 3.2}, "1 THz": {"by_the_defects": 1.4, "by_their_mass_alone": 0.0013, "by_their_bonds_alone": 1.5, "in_the_pure_crystal": 7.5}, "1.5 THz": {"by_the_defects": 21, "by_their_mass_alone": 0.029, "by_their_bonds_alone": 21, "in_the_pure_crystal": 40}, "2 THz": {"by_the_defects": 22, "by_their_mass_alone": 0.024, "by_their_bonds_alone": 23, "in_the_pure_crystal": 110}}}, "lowest_resonance": "none up to 2.6 THz, below which over 90% of the pure crystal's heat is carried", "the_guest's_neighbours": [{"to": "4 As", "distance_Å": 2.62, "stretching_constant_eV_per_Å2": 4.3}], "In's_neighbours_in_the_pure_crystal": [{"to": "4 As", "distance_Å": 2.65, "stretching_constant_eV_per_Å2": 5.2}], "principal_stiffnesses_against_moving_that_atom_alone_eV_per_Å2": {"Cd": [5.9, 5.9, 5.9], "In in the pure crystal": [7.9, 7.9, 7.9]}}}, "agreement": "At 300 K, 1e20 of these defects per cm³ lower the mean conductivity by 17% in r²SCAN, 16% in HSE06 and 15% in PBEsol. So the methods agree closely on the added resistivity, whose largest value is 1.19 times the smallest. Beside that of the In that it replaces, the guest's mean stiffness is 29% lower in r²SCAN, 30% lower in HSE06 and 26% lower in PBEsol. In every method the change of the bonds alone scatters more than that of mass. None of them has a resonance in the range that was searched.", "structure": {"host": {"cell_in_Å": {"r²SCAN": {"a": 6.131}, "HSE06": {"a": 6.109}, "PBEsol": {"a": 6.123}}, "sites_in_r²SCAN": [["In", "4a", 0.0, 0.0, 0.0], ["As", "4c", 0.25, 0.25, 0.25]], "starting_structure": "a measured one from the Crystallography Open Database"}, "the_guest's_place_in_r²SCAN_as_fractions_of_the_cell": [0.0, 0.0, 0.0], "nearby_atoms_in_r²SCAN_in_Å_from_the_guest_with_x_along_a_and_y_in_the_plane_of_a_and_b": [["Cd", 0.0, 0.0, 0.0], ["As", 1.52, 1.52, 1.53], ["As", -1.52, -1.52, 1.52], ["As", -1.53, 1.52, -1.52], ["As", 1.52, -1.53, -1.52], ["In", 3.05, 3.05, 0.03], ["In", -0.03, 3.05, -3.05], ["In", 3.05, -0.03, -3.05], ["In", -3.05, -3.05, 0.03], ["In", -3.05, 0.03, -3.05], ["In", 3.05, 0.03, 3.05], ["In", -0.03, -3.05, 3.05], ["In", 3.05, -3.05, -0.03], ["In", 0.03, -3.05, -3.05], ["In", -3.05, 3.05, -0.03], ["In", -3.05, -0.03, 3.05], ["In", 0.03, 3.05, 3.05]]}, "notes": {"on all the methods": ["These values are for this defect alone, spread at random, with no clusters or precipitates. The higher concentrations may be far more than the crystal can dissolve.", "A charged defect comes with free carriers or with other defects that balance its charge, and their own scattering is left out, as is any heat that carriers conduct. For a shallow dopant, the free carriers can scatter more than the dopant does.", "The charge's pull on the ions is included only within the supercell. In 16 tests in r²SCAN, carrying it on to 11 Å by Coulomb's law typically raised the added resistivity by about 10% (from −4 to +21%), so it's probably a little low here, unless other charges screen that pull. The rates at the lowest frequencies typically rose by half, and at most nearly threefold, while some others fell. In 56 more tests it moved the lowest resonance by over 10% in about a tenth, and at most by a factor of two.", "Spin–orbit coupling is left out.", "In r²SCAN, the added resistivity at 1e20 per cm³ changes by 1.6% without the finest mesh of wavevectors, by relaxation times, and by 13% if the second neighbours' own force constants come from the strain alone.", "The pure crystal's band gap closes, or nearly so, at Γ in r²SCAN and PBEsol. The supercells' k-points avoid Γ, and have a gap.", "The pure crystal's own force constants and scattering rates were calculated once beforehand, in 125 core-hours, which the runs below leave out.", "VASP prints its BRMIX warning once in a charged cell's first, rough run, since that starts from neutral atoms' density. That one is harmless."]}, "run_times": ["r²SCAN relaxation in VASP, 2 runs (64 to 216 atoms): 319 to 992 s each on 32 vCPUs (AMD EPYC, Intel Xeon).", "r²SCAN relaxation in VASP (64 atoms): 77 s on 16 vCPUs (AMD EPYC).", "r²SCAN force constants in VASP (64 atoms): 686 s on 16 vCPUs (AMD EPYC).", "the change in the force constants, and the supercell's stability, 4 runs: 1 to 2 s each on 4 vCPUs (AMD EPYC).", "r²SCAN force constants in VASP, 2 runs (216 atoms): 1,188 to 1,235 s each on 32 vCPUs (AMD EPYC, Intel Xeon).", "the T-matrix, and the Boltzmann equation in phono3py, 3 runs: 291 to 376 s each on 16 vCPUs (Intel Xeon).", "the scattering's phase shifts, for any resonances, 3 runs: 83 to 102 s each on 16 vCPUs (AMD EPYC).", "HSE06 relaxation in VASP (64 atoms): 690 s on 16 vCPUs (AMD EPYC).", "HSE06 force constants in VASP (64 atoms): 1,694 s on 16 vCPUs (AMD EPYC).", "PBEsol relaxation in VASP, 2 runs (64 atoms): 326 to 333 s each on 16 vCPUs (AMD EPYC).", "PBEsol force constants in VASP (64 atoms): 211 s on 16 vCPUs (AMD EPYC)."]}